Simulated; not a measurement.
{"formula": "ScOF", "space_group": "P2_1/c", "property": "Seebeck coefficient against doping and temperature", "of": {"carriers": "holes"}, "method": {"name": "Boltzmann equation at a constant relaxation time, on HSE06's bands with spin–orbit coupling, as our own script fitted them to its levels and r²SCAN's", "program": "The DFT code and BoltzTraP2 26.3.1"}, "notes": ["BoltzTraP2 interpolated the bands from 351 k-points that symmetry leaves distinct, and misses further points near the edges by about 1 meV.", "Each mass is that of one parabolic band with as many holes and the same conductivity or Seebeck coefficient.", "While one sign of carrier conducts, the coefficient depends on how the relaxation time changes with energy, and not on its length. The second set of values has scattering in proportion to the density of states, which in doped crystals missed measurements by more, nearly always falling short, and sometimes had the wrong sign.", "Doping only moves the Fermi level in the static crystal's bands, which is crude at 10²¹ per cm³. Phonon drag and polarons are left out, and whether the crystal can be so doped or so heated isn't calculated.", "The remaining notes are on the crystal's structure and ground state.", "The gap in r²SCAN is typically 20 to 30% too narrow, by our tests."], "caution": "Some of these results are doubtful; see the notes after them.", "values": {"net_doping_per_cm3": [1e+18, 1e+19, 1e+20, 1e+21], "seebeck_coefficient_microvolt_per_K": {"300 K": [742, 544, 347, 162], "600 K": [825, 626, 428, 234], "900 K": [860, 662, 464, 266]}, "seebeck_coefficient_with_scattering_by_density_of_states_microvolt_per_K": {"300 K": [700, 502, 304, 113], "600 K": [784, 585, 388, 197], "900 K": [838, 640, 442, 249]}, "seebeck_coefficient_by_axis_microvolt_per_K": {"best conducting": {"300 K": [734, 535, 338, 150], "600 K": [809, 611, 413, 218], "900 K": [845, 647, 448, 251]}, "second": {"300 K": [775, 577, 381, 203], "600 K": [864, 666, 468, 270], "900 K": [890, 692, 494, 294]}, "third": {"300 K": [801, 604, 413, 250], "600 K": [894, 696, 498, 297], "900 K": [923, 725, 527, 327]}}, "conductivity_over_relaxation_time_1e18_per_ohm_m_s": {"300 K": [0.017, 0.17, 1.7, 17], "600 K": [0.015, 0.15, 1.5, 15], "900 K": [0.014, 0.14, 1.4, 13]}, "conductivity_over_relaxation_time_by_axis_1e18_per_ohm_m_s": {"best conducting": {"300 K": [0.041, 0.41, 4.1, 38], "600 K": [0.033, 0.33, 3.3, 31], "900 K": [0.027, 0.27, 2.7, 26]}, "second": {"300 K": [0.011, 0.11, 1.1, 12], "600 K": [0.013, 0.13, 1.3, 14], "900 K": [0.014, 0.14, 1.4, 14]}, "third": {"300 K": [5.3e-05, 0.00053, 0.0053, 0.063], "600 K": [8.5e-05, 0.00085, 0.0086, 0.093], "900 K": [0.0001, 0.001, 0.01, 0.11]}}, "fermi_level_below_the_valence_band_top_eV": {"300 K": [-0.16, -0.1, -0.04, 0.03], "600 K": [-0.38, -0.26, -0.14, -0.01], "900 K": [-0.61, -0.44, -0.26, -0.07]}, "conductivity_mass_in_electron_masses": {"300 K": [1.6, 1.6, 1.6, 1.7], "600 K": [1.8, 1.8, 1.8, 1.9], "900 K": [2.0, 2.0, 2.1, 2.1]}, "seebeck_mass_in_electron_masses": {"300 K": [6.9, 6.9, 6.9, 6.9], "600 K": [6.5, 6.5, 6.5, 6.4], "900 K": [5.7, 5.7, 5.7, 5.6]}, "highest_power_factor_over_relaxation_time_1e10_W_per_m_K2_s": {"300 K": 44, "600 K": 82, "900 K": 95}, "doping_at_that_power_factor_per_cm3": {"300 K": 1e+21, "600 K": 1e+21, "900 K": 1e+21}, "seebeck_coefficient_at_that_power_factor_microvolt_per_K": {"300 K": 162, "600 K": 234, "900 K": 266}, "gap_of_these_bands_eV": 6.4}, "structure": {"cell": {"a": 5.167, "b": 5.146, "c": 5.236, "beta": 99.79}, "sites": [["Sc", "4e", 0.1918, 0.0275, 0.2876], ["O", "4e", 0.0441, 0.7462, 0.5123], ["F", "4e", 0.4424, 0.1724, 0.6598]], "relaxed_in": "r²SCAN", "starting_structure": "a calculated one from the Materials Project"}, "ground_state": {"method": "r²SCAN", "program": "dft", "energy_above_hull_meV_per_atom": 0, "magnetic_order": "none"}, "notes_on_the_results": {"notes": ["The bands are r²SCAN's, corrected by a fit to HSE06's own levels at 47 k-points. Near the edges the fit misses a point that is left out of it by about 2 meV, on average.", "The bands have a gap of 6.40 eV, against a gap of 5.04 eV in r²SCAN with spin–orbit coupling.", "Within 0.3 eV of their top, the valence bands have maxima at the zone-boundary point k = (0, 0.5, 0) (one valley, shared by 2 bands), at the zone-boundary point k = (0, 0, 0.5) (one valley, shared by 2 bands, 0.07 eV lower) and at Γ (one valley, 0.17 eV lower). Here k is in the reciprocal axes of the conventional cell. Valleys with a barrier of under 15 meV between them count as one.", "The values without an axis are for grains of all orientations side by side. In so low a symmetry the axes are the conductivity's principal ones, which are found anew at each doping and temperature. It can conduct under 5% as well along the third as it does at best, so the coefficient there is of little use.", "The highest power factor is sought among the dopings of 10¹⁷ to 10²¹ per cm³ that give the coefficient the carriers' own sign, and leave the Fermi level within 0.5 eV of the gap. At 300, 600 and 900 K it is still rising at one of those limits.", "The remaining notes are on the crystal's structure and ground state.", "Learned potentials relaxed some other structures of this formula and put them higher, and DFT didn't calculate them, so one may still be lower."], "on_the_method": {"known_error": "In our only tests with gaps over 1 eV in r²SCAN, on three oxides and TiCoSb, whose gaps reach 2.2 eV, it fell short of all 14 measured coefficients, typically by a third."}}, "run_times": {"this_property": ["r²SCAN+SOC single point with band energies, 6 runs (12 atoms, 72 k-points): from 8 s (bands at 7 k-points) to 19 s (bands at 99 k-points) on 16 vCPUs (AMD EPYC), summing to 87 s.", "Gaussian-process model of a hybrid's correction to the bands, 3 runs: 1 to 2 s each on 4 vCPUs (AMD EPYC), summing to 5 s.", "HSE06+SOC single point with band energies, 2 runs (12 atoms, 36 k-points, light settings): 83 s (bands at 14 k-points) and 1.7 min (bands at 18 k-points) on 16 vCPUs (AMD EPYC).", "BoltzTraP2, band interpolation and Boltzmann transport (12 atoms, 12 bands, 351 irreducible k-points): 6 s on 4 vCPUs (AMD EPYC).", "BoltzTraP2, band interpolation and search for valleys (12 atoms, 12 bands, 351 irreducible k-points): 2 s on 4 vCPUs (AMD EPYC).", "Together these used 73 vCPU-minutes."]}}